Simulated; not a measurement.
{"material": "monolayer GeS on Sb(0001)", "family": "contacts to monolayer semiconductors", "design": {"channel": "GeS", "contact": "Sb", "face": null}, "system": "monolayer GeS on Sb(0001)", "channel": "GeS", "contact": "Sb", "contact_structure": "arsenic type", "contact_face": "(0001)", "method": "One unstrained sheet on a slab of the contact, relaxed in r²SCAN+rVV10 by our DFT code, with 0.1 eV of Gaussian smearing, from a structure that the learned potential PET-MAD had chosen and relaxed. The free sheet's HSE06 band edges, with spin–orbit shifts from r²SCAN in VASP, are placed by the electrostatic potential at the sheet's innermost atoms. The values are the cells' weighted mean.", "check_against_measurements": {"summary": "Against published spectra of 18 monolayers on clean conductors (such as those of Bruix et al.), hole barriers were 0.20 eV off (root mean square, and 0.64 at worst), and the change from one channel to another 0.13 eV off, while three monolayer transistors' electron barriers (Xing et al. and Liu et al.) were 0.16 to 0.63 eV under the calculated ones. The change from one contact to another is much less sure: in those spectra it was 0.23 eV off, no better than predicting no change (0.20), and in devices, mostly of thicker flakes that were calculated as one sheet, it was 0.34 eV off against 0.42, a gain that rests on one laboratory's series, with only 5 of 14 large calculated changes measured at half their size or more. One more measured contact gave no result, as its relaxation didn't settle. A later comparison, with one spectrum each of MoSSe, WSSe, PtTe₂, phosphorene, arsenene and PbI₂ (such as that of Sakano et al.), was worse: their hole barriers were 0.38 eV off (0.73 for phosphorene), and a change of channel 0.41 eV, against 0.73 for predicting none. Beyond those, only the dichalcogenides of Mo and W, PtSe₂, InSe and GaSe were compared. The other properties, the metallic compounds and most of the other contacts weren't.", "properties": {"electron barrier": {"bar": "missed, with an error of 0.23 eV in a change of contact in spectra, against 0.20 for predicting no change, though it met the bar in devices and, over all the spectra, for a change of channel", "least_change_taken_as_resolved": "0.45 eV"}, "hole barrier": {"bar": "missed, with an error of 0.23 eV in a change of contact in spectra, against 0.20 for predicting no change, though it met the bar in devices and, over all the spectra, for a change of channel", "least_change_taken_as_resolved": "0.45 eV"}}, "failed": {"a barrier's change between two contacts, against spectra": "an error in a change of 0.23 eV, against a bar of 0.40 and 0.20 for predicting no change, though it beat that against devices"}}, "limits": "This is an ideal, clean and static contact to an undoped sheet, unlike a metal that is evaporated straight onto one. The free sheet's edges are moved rigidly, which leaves out the contact's screening of the gap and the mixing of their states. Barriers read from transistors can be far lower. Only pure Fe, Co and Ni have spin, and no charge density wave is looked for, though a contact's free top layer can relax into one. The sheet can shift one thin slab's work function by up to about 0.3 eV.", "definitions": "The electron barrier is the sheet's conduction edge less the Fermi level, and the hole barrier the Fermi level less its valence edge. The spacing is between the two facing planes of atoms. The work of separation parts the two without letting either relax.", "free_sheet": {"structure": "puckered", "lattice_A": [3.532, 4.607], "ionisation_energy_eV": 5.555, "electron_affinity_eV": 3.155}, "values": {"electron_barrier_eV": 1.144, "hole_barrier_eV": 1.255, "work_function_of_slab_underside_eV": 4.297, "vacuum_level_change_on_adding_sheet_eV": 0.065, "rigid_work_of_separation_J_per_m2": 0.317, "spacing_between_outer_planes_A": 3.155}, "cells": [{"contact_thickness": "6 planes", "contact_strains": [0.0141, -0.0106], "area_A2": 162.73, "weight": 0.5, "values": {"electron_barrier_eV": 1.127, "hole_barrier_eV": 1.273, "work_function_of_slab_underside_eV": 4.278, "vacuum_level_change_on_adding_sheet_eV": 0.066, "rigid_work_of_separation_J_per_m2": 0.316, "spacing_between_outer_planes_A": 3.153}, "largest_force_eV_per_A": 0.004, "structure_from_learned_potential": {"cell_A": [[7.065, 9.213, 0.0], [-14.13, 4.607, 0.0], [0.0, 0.0, 29.147]], "symbols": ["Ge", "Ge", "S", "S", "Ge", "Ge", "S", "S", "Ge", "Ge", "S", "S", "Ge", "Ge", "S", "S", "Ge", "Ge", "S", "S", "Ge", "Ge", "S", "S", "Ge", "Ge", "S", "S", "Ge", "Ge", "S", "S", "Ge", "Ge", "S", "S", "Ge", "Ge", "S", "S", "Sb", "Sb", "Sb", "Sb", "Sb", "Sb", "Sb", "Sb", "Sb", "Sb", "Sb", "Sb", "Sb", "Sb", "Sb", "Sb", "Sb", "Sb", "Sb", "Sb", "Sb", "Sb", "Sb", "Sb", "Sb", "Sb", "Sb", "Sb", "Sb", "Sb", "Sb", "Sb", "Sb", "Sb", "Sb", "Sb", "Sb", "Sb", "Sb", "Sb", "Sb", "Sb", "Sb", "Sb", "Sb", "Sb", "Sb", "Sb", "Sb", "Sb", "Sb", "Sb", "Sb", "Sb", "Sb", "Sb", "Sb", "Sb", "Sb", "Sb"], "positions_A": [[-7.98, 12.12, 19.385], [-6.182, 14.44, 22.018], [-7.954, 12.847, 21.681], [-6.163, 15.135, 19.695], [-4.412, 12.117, 19.374], [-2.673, 14.398, 22.147], [-4.437, 12.814, 21.71], [-2.644, 15.084, 19.84], [-4.366, 16.717, 19.448], [-2.662, 19.062, 22.061], [-4.435, 17.46, 21.733], [-2.696, 19.761, 19.746], [-0.879, 12.133, 19.49], [0.887, 14.426, 22.104], [-0.885, 12.808, 21.822], [0.864, 15.102, 19.784], [-0.902, 16.688, 19.442], [0.87, 19.071, 22.013], [-0.895, 17.454, 21.717], [0.863, 19.735, 19.678], [2.631, 7.602, 19.553], [4.44, 9.88, 22.033], [2.65, 8.263, 21.868], [4.398, 10.508, 19.681], [2.606, 12.099, 19.406], [4.403, 14.456, 21.995], [2.654, 12.826, 21.707], [4.406, 15.169, 19.676], [2.604, 16.741, 19.403], [4.373, 19.077, 22.073], [2.629, 17.454, 21.715], [4.419, 19.722, 19.73], [6.182, 12.117, 19.351], [7.912, 14.454, 22.035], [6.166, 12.846, 21.653], [7.927, 15.192, 19.731], [6.166, 16.828, 19.515], [7.927, 19.088, 22.139], [6.156, 17.467, 21.858], [7.924, 19.693, 19.788], [2.884, 8.285, 16.212], [1.462, 4.134, 16.253], [0.052, 0.009, 16.241], [-1.362, 7.349, 16.208], [-2.765, 3.22, 16.258], [-4.199, 10.611, 16.233], [-5.59, 6.46, 16.228], [-7.021, 2.293, 16.236], [-8.413, 9.69, 16.24], [-9.843, 5.548, 16.22], [-6.556, 11.377, 14.719], [-7.964, 7.226, 14.723], [-2.321, 12.286, 14.733], [3.344, 5.823, 14.727], [-12.205, 6.308, 14.716], [0.506, 9.047, 14.718], [-0.9, 4.891, 14.718], [-2.302, 0.78, 14.722], [-3.739, 8.138, 14.718], [-5.143, 3.982, 14.74], [5.181, 7.524, 12.385], [-10.362, 7.985, 12.385], [-4.71, 13.052, 12.385], [0.942, 6.603, 12.385], [-0.471, 2.457, 12.385], [-1.884, 9.828, 12.385], [-3.297, 5.682, 12.385], [-4.71, 1.536, 12.385], [-6.123, 8.906, 12.385], [-7.536, 4.76, 12.385], [-4.239, 10.595, 10.885], [-5.652, 6.449, 10.885], [-7.065, 2.303, 10.885], [-8.478, 9.674, 10.885], [-9.891, 5.528, 10.885], [2.826, 8.292, 10.885], [1.413, 4.146, 10.885], [-14.13, 4.607, 10.885], [-1.413, 7.371, 10.885], [-2.826, 3.225, 10.885], [-6.594, 11.363, 8.5], [-8.007, 7.217, 8.5], [-2.355, 12.285, 8.5], [3.297, 5.835, 8.5], [-12.246, 6.296, 8.5], [0.471, 9.06, 8.5], [-0.942, 4.914, 8.5], [-2.355, 0.768, 8.5], [-3.768, 8.139, 8.5], [-5.181, 3.992, 8.5], [-1.884, 9.828, 7.0], [-3.297, 5.682, 7.0], [2.355, 10.749, 7.0], [-6.123, 8.906, 7.0], [-7.536, 4.76, 7.0], [5.181, 7.524, 7.0], [-10.362, 7.985, 7.0], [-4.71, 13.052, 7.0], [0.942, 6.603, 7.0], [-0.471, 2.457, 7.0]]}, "structure_after_dft": {"cell_A": [[7.065, 9.213, 0.0], [-14.13, 4.607, 0.0], [0.0, 0.0, 29.147]], "symbols": ["Ge", "Ge", "S", "S", "Ge", "Ge", "S", "S", "Ge", "Ge", "S", "S", "Ge", "Ge", "S", "S", "Ge", "Ge", "S", "S", "Ge", "Ge", "S", "S", "Ge", "Ge", "S", "S", "Ge", "Ge", "S", "S", "Ge", "Ge", "S", "S", "Ge", "Ge", "S", "S", "Sb", "Sb", "Sb", "Sb", "Sb", "Sb", "Sb", "Sb", "Sb", "Sb", "Sb", "Sb", "Sb", "Sb", "Sb", "Sb", "Sb", "Sb", "Sb", "Sb", "Sb", "Sb", "Sb", "Sb", "Sb", "Sb", "Sb", "Sb", "Sb", "Sb", "Sb", "Sb", "Sb", "Sb", "Sb", "Sb", "Sb", "Sb", "Sb", "Sb", "Sb", "Sb", "Sb", "Sb", "Sb", "Sb", "Sb", "Sb", "Sb", "Sb", "Sb", "Sb", "Sb", "Sb", "Sb", "Sb", "Sb", "Sb", "Sb", "Sb"], "positions_A": [[-7.994, 12.113, 19.322], [-6.182, 14.428, 21.954], [-7.96, 12.85, 21.626], [-6.164, 15.132, 19.636], [-4.411, 12.113, 19.312], [-2.675, 14.376, 22.112], [-4.441, 12.806, 21.666], [-2.639, 15.075, 19.812], [-4.358, 16.709, 19.398], [-2.67, 19.06, 21.99], [-4.44, 17.456, 21.692], [-2.707, 19.743, 19.678], [-0.881, 12.15, 19.436], [0.885, 14.422, 22.061], [-0.882, 12.805, 21.791], [0.868, 15.104, 19.745], [-0.905, 16.682, 19.402], [0.867, 19.081, 21.936], [-0.897, 17.463, 21.677], [0.858, 19.731, 19.596], [2.621, 7.598, 19.505], [4.433, 9.879, 21.956], [2.645, 8.266, 21.834], [4.393, 10.528, 19.609], [2.602, 12.134, 19.367], [4.411, 14.464, 21.926], [2.661, 12.835, 21.686], [4.406, 15.164, 19.606], [2.6, 16.744, 19.358], [4.381, 19.079, 22.007], [2.626, 17.465, 21.677], [4.425, 19.726, 19.662], [6.185, 12.134, 19.318], [7.918, 14.453, 21.956], [6.166, 12.845, 21.63], [7.922, 15.171, 19.654], [6.168, 16.832, 19.458], [7.926, 19.087, 22.075], [6.155, 17.468, 21.822], [7.93, 19.717, 19.728], [2.901, 8.33, 16.215], [1.45, 4.166, 16.264], [0.068, 0.034, 16.256], [-1.361, 7.36, 16.186], [-2.764, 3.246, 16.219], [-4.189, 10.609, 16.244], [-5.581, 6.463, 16.215], [-7.009, 2.305, 16.221], [-8.402, 9.702, 16.275], [-9.832, 5.554, 16.248], [-6.55, 11.392, 14.738], [-7.965, 7.249, 14.737], [-2.32, 12.301, 14.736], [3.358, 5.841, 14.757], [-12.192, 6.33, 14.736], [0.517, 9.061, 14.704], [-0.888, 4.905, 14.688], [-2.275, 0.795, 14.705], [-3.738, 8.157, 14.7], [-5.139, 3.998, 14.708], [5.181, 7.524, 12.409], [-10.362, 7.985, 12.409], [-4.71, 13.052, 12.409], [0.942, 6.603, 12.409], [-0.471, 2.457, 12.409], [-1.884, 9.828, 12.409], [-3.297, 5.682, 12.409], [-4.71, 1.536, 12.409], [-6.123, 8.906, 12.409], [-7.536, 4.76, 12.409], [-4.239, 10.595, 10.914], [-5.652, 6.449, 10.914], [-7.065, 2.303, 10.914], [-8.478, 9.674, 10.914], [-9.891, 5.528, 10.914], [2.826, 8.292, 10.914], [1.413, 4.146, 10.914], [-14.13, 4.607, 10.914], [-1.413, 7.371, 10.914], [-2.826, 3.225, 10.914], [-6.594, 11.363, 8.595], [-8.007, 7.217, 8.595], [-2.355, 12.285, 8.595], [3.297, 5.835, 8.595], [-12.246, 6.296, 8.595], [0.471, 9.06, 8.595], [-0.942, 4.914, 8.595], [-2.355, 0.768, 8.595], [-3.768, 8.139, 8.595], [-5.181, 3.992, 8.595], [-1.884, 9.828, 7.085], [-3.297, 5.682, 7.085], [2.355, 10.749, 7.085], [-6.123, 8.906, 7.085], [-7.536, 4.76, 7.085], [5.181, 7.524, 7.085], [-10.362, 7.985, 7.085], [-4.71, 13.052, 7.085], [0.942, 6.603, 7.085], [-0.471, 2.457, 7.085]]}}, {"contact_thickness": "8 planes", "contact_strains": [0.0141, -0.0106], "area_A2": 162.73, "weight": 0.5, "values": {"electron_barrier_eV": 1.161, "hole_barrier_eV": 1.238, "work_function_of_slab_underside_eV": 4.315, "vacuum_level_change_on_adding_sheet_eV": 0.065, "rigid_work_of_separation_J_per_m2": 0.318, "spacing_between_outer_planes_A": 3.157}, "largest_force_eV_per_A": 0.01, "structure_from_learned_potential": {"cell_A": [[7.065, 9.213, 0.0], [-14.13, 4.607, 0.0], [0.0, 0.0, 33.034]], "symbols": ["Ge", "Ge", "S", "S", "Ge", "Ge", "S", "S", "Ge", "Ge", "S", "S", "Ge", "Ge", "S", "S", "Ge", "Ge", "S", "S", "Ge", "Ge", "S", "S", "Ge", "Ge", "S", "S", "Ge", "Ge", "S", "S", "Ge", "Ge", "S", "S", "Ge", "Ge", "S", "S", "Sb", "Sb", "Sb", "Sb", "Sb", "Sb", "Sb", "Sb", "Sb", "Sb", "Sb", "Sb", "Sb", "Sb", "Sb", "Sb", "Sb", "Sb", "Sb", "Sb", "Sb", "Sb", "Sb", "Sb", "Sb", "Sb", "Sb", "Sb", "Sb", "Sb", "Sb", "Sb", "Sb", "Sb", "Sb", "Sb", "Sb", "Sb", "Sb", "Sb", "Sb", "Sb", "Sb", "Sb", "Sb", "Sb", "Sb", "Sb", "Sb", "Sb", "Sb", "Sb", "Sb", "Sb", "Sb", "Sb", "Sb", "Sb", "Sb", "Sb", "Sb", "Sb", "Sb", "Sb", "Sb", "Sb", "Sb", "Sb", "Sb", "Sb", "Sb", "Sb", "Sb", "Sb", "Sb", "Sb", "Sb", "Sb", "Sb", "Sb"], "positions_A": [[-7.999, 12.171, 23.268], [-6.204, 14.494, 25.901], [-7.973, 12.899, 25.565], [-6.184, 15.185, 23.577], [-4.434, 12.154, 23.258], [-2.699, 14.446, 26.034], [-4.463, 12.866, 25.591], [-2.667, 15.125, 23.728], [-4.383, 16.759, 23.323], [-2.688, 19.12, 25.934], [-4.457, 17.519, 25.603], [-2.72, 19.818, 23.619], [-0.904, 12.17, 23.375], [0.863, 14.472, 25.999], [-0.91, 12.86, 25.704], [0.839, 15.145, 23.68], [-0.926, 16.727, 23.325], [0.837, 19.12, 25.901], [-0.926, 17.505, 25.596], [0.836, 19.78, 23.566], [2.612, 7.669, 23.44], [4.424, 9.932, 25.924], [2.633, 8.315, 25.762], [4.382, 10.563, 23.573], [2.585, 12.149, 23.296], [4.384, 14.507, 25.887], [2.634, 12.878, 25.597], [4.381, 15.219, 23.57], [2.576, 16.784, 23.29], [4.346, 19.116, 25.972], [2.596, 17.502, 25.602], [4.394, 19.762, 23.63], [6.164, 12.171, 23.232], [7.896, 14.518, 25.904], [6.152, 12.908, 25.532], [7.906, 15.256, 23.6], [6.136, 16.883, 23.399], [7.904, 19.133, 26.033], [6.132, 17.51, 25.745], [7.905, 19.738, 23.684], [2.886, 8.284, 20.103], [1.454, 4.133, 20.143], [0.052, 0.001, 20.138], [-1.366, 7.349, 20.096], [-2.77, 3.223, 20.144], [-4.201, 10.613, 20.124], [-5.588, 6.462, 20.113], [-7.019, 2.304, 20.124], [-8.414, 9.686, 20.131], [-9.844, 5.544, 20.106], [-6.557, 11.374, 18.604], [-7.964, 7.225, 18.608], [-2.322, 12.284, 18.616], [3.342, 5.819, 18.616], [-12.209, 6.304, 18.606], [0.506, 9.051, 18.61], [-0.904, 4.89, 18.601], [-2.299, 0.779, 18.612], [-3.739, 8.143, 18.603], [-5.143, 3.986, 18.618], [5.181, 7.524, 16.283], [-10.362, 7.985, 16.283], [-4.71, 13.052, 16.283], [0.942, 6.603, 16.283], [-0.471, 2.457, 16.283], [-1.884, 9.828, 16.283], [-3.297, 5.682, 16.283], [-4.71, 1.536, 16.283], [-6.123, 8.906, 16.283], [-7.536, 4.76, 16.283], [-4.239, 10.595, 14.786], [-5.652, 6.449, 14.786], [-7.065, 2.303, 14.786], [-8.478, 9.674, 14.786], [-9.891, 5.528, 14.786], [2.826, 8.292, 14.786], [1.413, 4.146, 14.786], [-14.13, 4.607, 14.786], [-1.413, 7.371, 14.786], [-2.826, 3.225, 14.786], [-6.594, 11.363, 12.374], [-8.007, 7.217, 12.374], [-2.355, 12.285, 12.374], [3.297, 5.835, 12.374], [-12.246, 6.296, 12.374], [0.471, 9.06, 12.374], [-0.942, 4.914, 12.374], [-2.355, 0.768, 12.374], [-3.768, 8.139, 12.374], [-5.181, 3.992, 12.374], [-1.884, 9.828, 10.875], [-3.297, 5.682, 10.875], [2.355, 10.749, 10.875], [-6.123, 8.906, 10.875], [-7.536, 4.76, 10.875], [5.181, 7.524, 10.875], [-10.362, 7.985, 10.875], [-4.71, 13.052, 10.875], [0.942, 6.603, 10.875], [-0.471, 2.457, 10.875], [-4.239, 10.595, 8.504], [-5.652, 6.449, 8.504], [-7.065, 2.303, 8.504], [-8.478, 9.674, 8.504], [-9.891, 5.528, 8.504], [2.826, 8.292, 8.504], [1.413, 4.146, 8.504], [-14.13, 4.607, 8.504], [-1.413, 7.371, 8.504], [-2.826, 3.225, 8.504], [0.471, 9.06, 7.0], [-0.942, 4.914, 7.0], [-2.355, 0.768, 7.0], [-3.768, 8.139, 7.0], [-5.181, 3.992, 7.0], [-6.594, 11.363, 7.0], [-8.007, 7.217, 7.0], [-9.42, 3.071, 7.0], [3.297, 5.835, 7.0], [-12.246, 6.296, 7.0]]}, "structure_after_dft": {"cell_A": [[7.065, 9.213, 0.0], [-14.13, 4.607, 0.0], [0.0, 0.0, 33.034]], "symbols": ["Ge", "Ge", "S", "S", "Ge", "Ge", "S", "S", "Ge", "Ge", "S", "S", "Ge", "Ge", "S", "S", "Ge", "Ge", "S", "S", "Ge", "Ge", "S", "S", "Ge", "Ge", "S", "S", "Ge", "Ge", "S", "S", "Ge", "Ge", "S", "S", "Ge", "Ge", "S", "S", "Sb", "Sb", "Sb", "Sb", "Sb", "Sb", "Sb", "Sb", "Sb", "Sb", "Sb", "Sb", "Sb", "Sb", "Sb", "Sb", "Sb", "Sb", "Sb", "Sb", "Sb", "Sb", "Sb", "Sb", "Sb", "Sb", "Sb", "Sb", "Sb", "Sb", "Sb", "Sb", "Sb", "Sb", "Sb", "Sb", "Sb", "Sb", "Sb", "Sb", "Sb", "Sb", "Sb", "Sb", "Sb", "Sb", "Sb", "Sb", "Sb", "Sb", "Sb", "Sb", "Sb", "Sb", "Sb", "Sb", "Sb", "Sb", "Sb", "Sb", "Sb", "Sb", "Sb", "Sb", "Sb", "Sb", "Sb", "Sb", "Sb", "Sb", "Sb", "Sb", "Sb", "Sb", "Sb", "Sb", "Sb", "Sb", "Sb", "Sb"], "positions_A": [[-8.018, 12.167, 23.177], [-6.205, 14.478, 25.803], [-7.982, 12.899, 25.481], [-6.188, 15.184, 23.486], [-4.432, 12.162, 23.164], [-2.697, 14.425, 25.96], [-4.463, 12.856, 25.515], [-2.662, 15.127, 23.662], [-4.382, 16.762, 23.254], [-2.693, 19.114, 25.837], [-4.464, 17.509, 25.546], [-2.731, 19.795, 23.525], [-0.902, 12.196, 23.284], [0.862, 14.47, 25.914], [-0.905, 12.854, 25.638], [0.844, 15.153, 23.6], [-0.927, 16.733, 23.257], [0.846, 19.132, 25.785], [-0.921, 17.516, 25.53], [0.835, 19.782, 23.446], [2.596, 7.651, 23.356], [4.409, 9.927, 25.81], [2.623, 8.313, 25.687], [4.37, 10.578, 23.465], [2.58, 12.183, 23.221], [4.387, 14.515, 25.779], [2.638, 12.884, 25.539], [4.382, 15.212, 23.458], [2.577, 16.791, 23.209], [4.359, 19.126, 25.859], [2.604, 17.515, 25.526], [4.403, 19.776, 23.515], [6.161, 12.187, 23.174], [7.895, 14.507, 25.804], [6.143, 12.896, 25.486], [7.899, 15.221, 23.5], [6.143, 16.88, 23.304], [7.903, 19.134, 25.928], [6.133, 17.516, 25.67], [7.909, 19.766, 23.583], [2.905, 8.327, 20.061], [1.45, 4.17, 20.109], [0.073, 0.036, 20.105], [-1.358, 7.359, 20.035], [-2.763, 3.248, 20.064], [-4.188, 10.612, 20.094], [-5.577, 6.463, 20.067], [-7.009, 2.308, 20.071], [-8.402, 9.705, 20.125], [-9.828, 5.554, 20.1], [-6.547, 11.394, 18.587], [-7.961, 7.251, 18.59], [-2.319, 12.303, 18.584], [3.36, 5.84, 18.6], [-12.186, 6.332, 18.586], [0.52, 9.063, 18.554], [-0.888, 4.906, 18.532], [-2.271, 0.795, 18.552], [-3.735, 8.16, 18.551], [-5.139, 4.0, 18.555], [5.181, 7.524, 16.263], [-10.362, 7.985, 16.263], [-4.71, 13.052, 16.263], [0.942, 6.603, 16.263], [-0.471, 2.457, 16.263], [-1.884, 9.828, 16.263], [-3.297, 5.682, 16.263], [-4.71, 1.536, 16.263], [-6.123, 8.906, 16.263], [-7.536, 4.76, 16.263], [-4.239, 10.595, 14.761], [-5.652, 6.449, 14.761], [-7.065, 2.303, 14.761], [-8.478, 9.674, 14.761], [-9.891, 5.528, 14.761], [2.826, 8.292, 14.761], [1.413, 4.146, 14.761], [-14.13, 4.607, 14.761], [-1.413, 7.371, 14.761], [-2.826, 3.225, 14.761], [-6.594, 11.363, 12.47], [-8.007, 7.217, 12.47], [-2.355, 12.285, 12.47], [3.297, 5.835, 12.47], [-12.246, 6.296, 12.47], [0.471, 9.06, 12.47], [-0.942, 4.914, 12.47], [-2.355, 0.768, 12.47], [-3.768, 8.139, 12.47], [-5.181, 3.992, 12.47], [-1.884, 9.828, 10.97], [-3.297, 5.682, 10.97], [2.355, 10.749, 10.97], [-6.123, 8.906, 10.97], [-7.536, 4.76, 10.97], [5.181, 7.524, 10.97], [-10.362, 7.985, 10.97], [-4.71, 13.052, 10.97], [0.942, 6.603, 10.97], [-0.471, 2.457, 10.97], [-4.239, 10.595, 8.66], [-5.652, 6.449, 8.66], [-7.065, 2.303, 8.66], [-8.478, 9.674, 8.66], [-9.891, 5.528, 8.66], [2.826, 8.292, 8.66], [1.413, 4.146, 8.66], [-14.13, 4.607, 8.66], [-1.413, 7.371, 8.66], [-2.826, 3.225, 8.66], [0.471, 9.06, 7.148], [-0.942, 4.914, 7.148], [-2.355, 0.768, 7.148], [-3.768, 8.139, 7.148], [-5.181, 3.992, 7.148], [-6.594, 11.363, 7.148], [-8.007, 7.217, 7.148], [-9.42, 3.071, 7.148], [3.297, 5.835, 7.148], [-12.246, 6.296, 7.148]]}}], "run_times": ["starting structure from the learned potential PET-MAD, 2 runs (100 to 120 atoms): 24 to 44 s each on 16 vCPUs (AMD EPYC, Intel Xeon).", "r²SCAN+rVV10 relaxation in our DFT code, 2 runs (100 to 120 atoms): 400 to 570 s each on 60 vCPUs (AMD EPYC).", "r²SCAN+rVV10 single point in our DFT code, 2 runs (100 to 120 atoms): 131 to 228 s each on 60 vCPUs (AMD EPYC, Intel Xeon).", "r²SCAN+rVV10 single points on the whole and its two parts in our DFT code, 2 runs (100 to 120 atoms): 97 to 186 s each on 60 vCPUs (AMD EPYC)."]}